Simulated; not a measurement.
{"formula": "Pd7Te", "space_group": "Fm-3m", "property": "optical response and colour of a metal", "method": {"name": "r²SCAN", "program": "dft", "known_error": "In our tests on 21 metals, its reflectance near 633 nm missed the measured one by 4 percentage points in the median, but by 19 to 28 in copper, TiN and AuAl₂, and in an earlier test by 38 in VN."}, "notes": ["The spectrum is that of independent particles, without local fields or spin–orbit coupling. The free electrons' damping isn't calculated, but taken as 0.1 eV. The transitions between bands are smeared by 0.1 eV, and their lifetimes, which would smooth peaks and dips, are left out.", "A reflectance is a flat surface's at normal incidence, and the colour is that of its mirror reflection in daylight. They and ε are means over polarisations. The film is free-standing and has that mean ε, and the sunlight is AM1.5G. The sphere is far smaller than the wavelength, and a value for a range is a mean over photon energy.", "The lowest plasmon is taken as the first energy at which ε₁ rises through zero with an ε₂ under 2, or under 5 if that zero is sharp. The strongest peak of energy loss can lie far higher. Over 8 eV ε₁ often grazes zero, so the plasmon can be many eV wide, and another zero could have counted. Its energy hasn't been tested against measurement."], "structure": {"cell": {"a": 7.945}, "sites": [["Pd", "4a", 0, 0, 0], ["Pd", "24d", 0, 0.25, 0.25], ["Te", "4b", 0.5, 0.5, 0.5]], "relaxed_in": "r²SCAN", "starting_structure": "a calculated one from the Alexandria database"}, "values": {"unscreened_plasma_energy_of_free_electrons_eV": 2.72, "lowest_plasmon_eV": 20.56, "interband_onset_eV": null, "reflectance_percent": {"450 nm": 57, "550 nm": 66, "633 nm": 66, "650 nm": 66}, "permittivity_at_633_nm": {"ε1": -10, "ε2": 24}, "interband_ε2": {"0.5 eV": 77, "0.75 eV": 56, "1 eV": 61, "1.25 eV": 50, "1.5 eV": 37, "2 eV": 24, "3 eV": 13, "5 eV": 4.9}, "plasmonic_quality_−ε1/ε2_at_633_nm": 0.42, "colour_CIELAB": {"L*": 85, "a*": -2, "b*": 7, "C*": 7}, "sunlight_absorbed_by_an_opaque_piece_percent": 34, "daylight_through_a_10_nm_film_percent": 20, "absorption_of_a_small_sphere_in_water_um2_per_um3": {"400 to 700 nm": 16, "700 to 1350 nm": 3.3}, "mean_interband_ε2_from_800_to_2500_nm": 55}, "ground_state": {"method": "r²SCAN", "program": "dft", "energy_above_hull_meV_per_atom": 40, "magnetic_order": "none"}, "notes_on_the_results": {"notes": ["The mean ε₁ first rises through zero at 0.76 eV, but with an ε₂ of 57 that is too damped to count as a plasmon. The lowest zero that is sharp, or has little loss, is the plasmon at 20.56 eV.", "The mean ε₂ of the transitions between bands is already over 1 at 0.3 eV, the lowest energy that is looked at, so no onset is given. A clear window, in which it stays under 1 just above the plasmon, is looked for only where the plasmon lies under 5 eV.", "The absorption of a small sphere of it in water has no strong, clear peak between 0.5 and 5 eV, but rises to 103 μm² per μm³ by 5 eV. The sphere's plasmon needs ε₁ near −3.5 and a small ε₂."]}, "run_times": {"this_property": ["r²SCAN single point with independent-particle optics (8 atoms, 8×8×8 k-mesh, 74 empty bands): 7.9 min on 4 vCPUs (AMD EPYC)."]}}